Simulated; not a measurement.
{"formula": "Fe2Ir", "space_group": "C2/m", "property": "Mössbauer parameters", "of": {"nucleus": "193Ir"}, "method": {"name": "r²SCAN", "program": "dft", "known_error": "These runs use the DFT code's usual PAW data, as the ground state did."}, "notes": ["The hyperfine field rests on the calculated magnetic order, leaves out its orbital and dipolar parts, which can be as large, and isn't given as a value. It has hardly been tested at this nucleus, and may be several times off.", "Spin–orbit coupling is left out, which can move the gradients at and beside Ir. In our tests it moved some heavy elements' by next to nothing, and Bi's in Bi₂Se₃ by over half.", "The gradients are those of the magnetic state, whose order, uneven filling of the orbitals or slight distortion can give a site a gradient or an asymmetry that the structure's symmetry forbids.", "The remaining notes are on the crystal's structure and ground state.", "r²SCAN puts the magnetic metals Cr, Fe and Co too low in energy beside many of their compounds, so one that has been made can seem unstable, most of all where that element is among its competing phases.", "The magnetic orders were compared without spin–orbit coupling, which is strong on Ir, and can change which is lowest.", "r²SCAN can give a metal moments that are too large, or that the real one lacks, and can choose the wrong order."], "structure": {"cell": {"a": 9.436, "b": 2.914, "c": 5.962, "beta": 107.79}, "sites": [["Fe", "2a", 0, 0, 0], ["Fe", "2c", 0, 0, 0.5], ["Fe", "4i", 0.3359, 0, 0.164], ["Ir", "4i", 0.3383, 0, 0.679]], "relaxed_in": "r²SCAN", "starting_structure": "a calculated one from the Alexandria database"}, "values": {"sites": {"Ir": {"isomer_shift_mm_per_s": 0.54, "quadrupole_splitting_mm_per_s": 0.3, "Vzz_1e21_V_per_m2": 1.78, "asymmetry": 0.74, "Vzz_axis": "along b", "contact_hyperfine_field_T": null}}}, "ground_state": {"method": "r²SCAN", "program": "dft", "energy_above_hull_meV_per_atom": 62, "magnetic_order": "ferromagnetic"}, "notes_on_the_results": {"notes": ["The parameters are for atoms at rest. Velocities are for the γ ray of 73 keV. The splitting has the sign of eQVzz, for the ground level's tabulated quadrupole moment Q of +751 mb (Stone, IAEA, INDC(NDS)-0833, 2021).", "At Ir the calculation gives a contact hyperfine field of −118.4 T, counted as positive along the crystal's net spin moment.", "By Löwdin's projections in the DFT code, Ir's d orbitals hold 8.08 electrons, and dxy + dx²−y² − (dxz + dyz)/2 − dz² is +0.05, with z along the axis of Vzz. These counts move charge from anions to cations, so they compare only between sites with like neighbours, and to about 0.03 electron. A positive imbalance makes Vzz more positive, but uneven p orbitals, which aren't counted, often outweigh it.", "The isomer shift is against Ir metal, from the density at the nucleus by a straight line that is fitted to the measured shifts of 7 sites. So few sites make the known error itself unsure, and five of them are complex ions, which we calculated in salts of our own choice.", "The remaining notes are on the crystal's structure and ground state.", "The crystal's relaxation began in space group Cm with 6 atoms in the primitive cell, and ended within 0.03 Å of the higher symmetry of space group C2/m.", "Another structure of this formula, one from Alexandria in space group Cmcm, lies 43 meV per atom below the crystal."]}, "run_times": {"this_property": ["r²SCAN single point with electric field gradients (6 atoms, 5,670 k-points, spin-polarised): 3.2 min on 16 vCPUs (Intel Xeon).", "r²SCAN single point with electric field gradients on a coarser k-mesh as a check (6 atoms, 2,940 k-points, spin-polarised): 1.8 min on 16 vCPUs (Intel Xeon).", "r²SCAN single point (6 atoms, 1,152 k-points, spin-polarised): 66 s on 16 vCPUs (Intel Xeon).", "Together these used 98 vCPU-minutes."]}}